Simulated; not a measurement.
{"formula": "BaCoNiAs2", "space_group": "I-4m2", "property": "plasma frequency and Fermi velocity", "method": {"name": "r²SCAN", "program": "The DFT code and BoltzTraP2 26.3.1", "known_error": "In our tests on 28 metals, its plasma frequencies missed the measured ones by 13% in the median and were mostly too high, most of all in the magnets Fe and FeSn, at 1.7 and 2.6 times the measured."}, "notes": ["BoltzTraP2 interpolated the bands from 469 irreducible k-points. The sums over the Fermi surface are at 300 K, without spin–orbit coupling. The plasma frequency is Drude's, unscreened. All electrons are taken to have one mean free path λ, which isn't calculated. Correlations that make electrons heavier are left out.", "These are the figures of the magnetic order that is given, and can change much with that order.", "The remaining notes are on the crystal's structure and ground state.", "r²SCAN can give a metal moments that are too large, or that the real one lacks, and can choose the wrong order."], "values": {"plasma_frequency_eV": 2.79, "rms_fermi_velocity_1e5_m_per_s": 3.05, "resistivity_times_mean_free_path_1e-16_ohm_m2": 20.7, "lowest_plasma_frequency_eV": 2.3, "highest_plasma_frequency_eV": 3.0, "resistivity_times_mean_free_path_along_best_axis_1e-16_ohm_m2": 17.9, "resistivity_times_mean_free_path_along_worst_axis_1e-16_ohm_m2": 29.9}, "structure": {"cell": {"a": 3.979, "c": 12.597}, "sites": [["Ba", "2a", 0, 0, 0], ["Co", "2c", 0, 0.5, 0.25], ["Ni", "2d", 0, 0.5, 0.75], ["As", "4e", 0, 0, 0.3488]], "relaxed_in": "r²SCAN", "starting_structure": "a calculated one from the Open Quantum Materials Database"}, "ground_state": {"method": "r²SCAN", "program": "dft", "energy_above_hull_meV_per_atom": 0, "magnetic_order": "antiferromagnetic"}, "notes_on_the_results": {"notes": ["The plasma frequency is 3.00 eV in the ab plane and 2.30 along c, with a root mean square of 2.79. On their own k-mesh, these sums have 0.64 states per eV and atom at the Fermi level.", "The resistivity times λ is 17.9 × 10⁻¹⁶ Ω m² in the ab plane and 29.9 along c, with a harmonic mean of 20.7."]}, "run_times": {"this_property": ["r²SCAN single point with band energies, 5 runs (10 atoms, 512 k-points, spin-polarised): from 89 s (bands at 207 k-points) to 2.6 min (bands at 80 k-points) on 16 vCPUs, summing to 10 min.", "BoltzTraP2, band interpolation and Boltzmann transport, 3 runs (10 atoms, 12 bands): from 4 s (80 irreducible k-points) to 5 s (469 irreducible k-points) on 4 vCPUs (AMD EPYC), summing to 13 s.", "Together these used 2.7 vCPU-hours."]}}